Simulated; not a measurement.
{"formula": "AuGeSiP3", "space_group": "Cm", "property": "electric field gradients and quadrupole couplings", "method": {"name": "r²SCAN", "program": "dft", "known_error": "These runs use's own PAW data, which differ from the ground state's."}, "notes": ["The gradients are for atoms at rest. Vzz is the tensor's principal value of largest size. A coupling is the size of eQVzz/h, for the isotope's tabulated quadrupole moment Q (Stone, IAEA, INDC(NDS)-0833, 2021). A site's number counts its element's sites in the structure's order.", "Spin–orbit coupling is left out, which can move the gradients at and beside Au. In our tests it moved some heavy elements' by next to nothing, and Bi's in Bi₂Se₃ by over half."], "caution": "Some of these results are doubtful; see the notes after them.", "values": {"sites": {"Au": {"Vzz_1e21_V_per_m2": -4.77, "asymmetry": 0.48, "Vzz_axis": "at 52° to its shortest bond (to P)", "isotope": "197Au", "quadrupole_coupling_size_MHz": 63.1, "highest_NQR_line_MHz": 32.7}, "Ge": {"Vzz_1e21_V_per_m2": -4.25, "asymmetry": 0.13, "isotope": "73Ge", "quadrupole_coupling_size_MHz": 20.1, "highest_NQR_line_MHz": 3.35}, "Si": {"Vzz_1e21_V_per_m2": -2.04, "asymmetry": 0.04}, "P1": {"Vzz_1e21_V_per_m2": -5.18, "asymmetry": 0.09}, "P2": {"Vzz_1e21_V_per_m2": -6.64, "asymmetry": 0.77}, "P3": {"Vzz_1e21_V_per_m2": -5.27, "asymmetry": 0.43}}}, "structure": {"cell": {"a": 12.633, "b": 3.796, "c": 5.508, "beta": 115.67}, "sites": [["Au", "2a", 0, 0, 0], ["Ge", "2a", 0.3338, 0, 0.3345], ["Si", "2a", 0.664, 0, 0.6634], ["P", "2a", 0.17, 0, 0.9095], ["P", "2a", 0.5036, 0, 0.2789], ["P", "2a", 0.8255, 0, 0.5839]], "relaxed_in": "r²SCAN", "starting_structure": "a calculated one from the Open Quantum Materials Database"}, "ground_state": {"method": "r²SCAN", "program": "dft", "energy_above_hull_meV_per_atom": 61, "magnetic_order": "none"}, "notes_on_the_results": {"notes": ["By Löwdin's projections in the DFT code, Au's d orbitals hold 9.63 electrons, and dxy + dx²−y² − (dxz + dyz)/2 − dz² is +0.01, with z along the axis of Vzz. These counts move charge from anions to cations, so they compare only between sites with like neighbours, and to about 0.03 electron. A positive imbalance makes Vzz more positive, but uneven p orbitals, which aren't counted, often outweigh it.", "The gradient at Au is less sure than the known error says. Those of linear gold(I) were 11 to 38% too small, and those of square-planar gold(III) up to 1.9 mm/s off, most of all where the measured one is near zero.", "At Ge, Si, P1, P2 and P3, a coarser mesh of k-points may change the gradient by up to a quarter, or by 0.04 × 10²¹ V/m² where it is small.", "The remaining notes are on the crystal's structure and ground state.", "The ground state's bands, in r²SCAN, touch or overlap only slightly, and that functional can close a real gap."]}, "run_times": {"this_property": ["r²SCAN single point with electric field gradients (6 atoms, 3,456 k-points): 58 s on 4 vCPUs (Intel Xeon).", "r²SCAN single point with electric field gradients on a coarser k-mesh as a check (6 atoms, 1,536 k-points): 1.7 min on 4 vCPUs (Intel Xeon).", "r²SCAN single point (6 atoms, 972 k-points): 18 s on 16 vCPUs (AMD EPYC).", "Together these used 15 vCPU-minutes."]}}